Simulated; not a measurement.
{"formula": "Cs2O2", "space_group": "Immm", "property": "point defect", "of": {"defect": "Cs vacancy"}, "method": {"name": "r²SCAN+rVV10 supercell at one k-point, searched from several starting structures in PBEsol, corrected for its size, and set against HSE06's band edges", "program": "VASP 6.6.1, with our DFT code for the band edges and the permittivity, and pydefect 0.10.1 for the correction", "known_error": "This sort of defect wasn't checked systematically, but donors' levels deeper than 0.1 eV were 0.4 eV from measured ones on average, and anion vacancies' 0.6 eV, and localised holes were up to 0.8 eV too deep; formation energies were 0.5 eV off for Schottky and Frenkel pairs, nearly all in halides, and a like calculation of neutral oxygen vacancies was 0.8 eV off."}, "notes": ["Charges from +3 to −1 were calculated, in a supercell of 48 atoms whose images lie 9.8 Å apart. There, at one mean-value k-point, away from Γ, VASP relaxed nine defect structures with PBEsol, and then, with r²SCAN+rVV10, the best at each charge that the defect held. A relaxation stops, often at its first step in the second functional, once it is predicted to gain under 4 meV more in the first or 8 meV in the second, and that gain is counted. One that runs out of steps may have up to 50 meV left. The size correction (after Kumagai and Oba) uses a static permittivity of 6.7 to 7.4 by axis.", "The remaining notes are on the crystal's structure and ground state.", "The gap in r²SCAN+rVV10 is typically 20 to 30% too narrow, by our tests."], "caution": "Some of these results are doubtful; see the notes after them.", "values": {"host_band_gap_eV": 3.22, "stable_charges": [0, -1], "further_charges_may_be_stable": true, "transition_levels": [{"charges": "0/-1", "above_valence_band_eV": 1.28, "below_conduction_band_eV": 1.94, "kind": "hole localised at the defect"}], "formation_energy_with_fermi_level_at_valence_band_top_eV": {"0": 0.75, "-1": 2.03}, "formation_energy_with_fermi_level_in_mid_gap_eV": 0.42, "growth_for_these_energies": {"favours_the_defect": "most", "chemical_potentials_from_elements_at_0_K_eV": {"Cs": -1.35}, "in_equilibrium_with": ["O₂ gas at 1000 K and 1 bar"]}, "opposite_growth": {"chemical_potentials_from_elements_at_0_K_eV": {"Cs": -1.14}, "in_equilibrium_with": ["solid Cs₂O from the Materials Project"], "adds_to_formation_energy_eV": 0.22}, "unpaired_electrons": {"0": 1, "-1": 0}, "capture_of_a_carrier": {"charge_before": 0, "captures": "electron", "zero_phonon_line_eV": 1.94, "relaxation_energy_eV": 0.8, "mean_phonon_energy_meV": 89, "huang_rhys_factor": null, "classical_barrier_to_nonradiative_capture_eV": 0.41, "emission_peak_if_radiative_eV": 1.15, "emission_width_at_300_K_eV": 0.65}}, "structure": {"cell": {"a": 4.258, "b": 6.384, "c": 7.483}, "sites": [["Cs", "4i", 0, 0, 0.2517], ["O", "4g", 0, 0.383, 0]], "relaxed_in": "r²SCAN+rVV10", "starting_structure": "a measured one from the Crystallography Open Database"}, "ground_state": {"method": "r²SCAN+rVV10", "program": "our DFT code", "energy_above_hull_meV_per_atom": 0, "magnetic_order": "none"}, "notes_on_the_results": {"notes": ["Aligned by the mean electrostatic potential, HSE06's valence-band top lies 0.76 eV below r²SCAN+rVV10's, and its conduction-band bottom 0.39 eV above r²SCAN+rVV10's, whose gap is 2.08 eV with the supercell's settings. Unless it is said below, a deep level stays put while those edges move, so its depth changes by that edge's shift.", "At the level (0/−1) the hole is localised on a bonded pair of O that were 1.51 Å apart. Its energy is taken from the orbital that it empties, in the distorted cell with that orbital filled, since r²SCAN would spread it out, and moves with the valence-band top from r²SCAN to HSE06. It isn't known whether the defect can turn positive, since no starting structure put a second hole into the first one's distortion.", "At a charge of −1, its 6 nearest O (at first 2.92 to 3.09 Å away) move about 0.15 Å outwards. At a charge of 0 the defect has the localised hole. It is shared by two O that were already bonded, and hold 46% of its orbital each. Their bond shortens from 1.51 to 1.37 Å. The first O's 5 bonds to Cs, of 2.84 to 3.04 Å, lengthen by between 0.09 and 0.22 Å.", "At a charge of 0 the defect can capture an electron from the conduction-band bottom, which frees 1.94 eV. The atoms then move, by 4.3 amu^½ Å in mass-weighted distance, and give 0.80 eV to phonons, so the emission peaks at 1.15 eV. Of that relaxation, 0.29 eV is the correction for the cell's size, mostly for the ions' polarisation beyond it. The motion and its forces are only those within the cell. By the forces that set off that motion, the phonons' mean energy is 89 meV, and so the Huang–Rhys factor is 9.0. That makes the band 0.63 eV wide at half its height in the cold, and 0.65 eV at 300 K. The two states' parabolas cross 0.41 eV up, which is the classical barrier to capture without light. Any error in HSE06's gap passes into these energies. Stiff modes rule the phonons' mean energy, and far softer ones the atoms' motion, so that Huang–Rhys factor can't be trusted. The electron is taken from its band's edge, though by this method it first traps itself in this crystal, by perhaps 1.21 eV, which would lower the zero-phonon line by as much. In our tests in GaN, this method's emission peaks were 0.15 to 0.9 eV too low.", "By this method a hole also traps itself in the perfect crystal, by 0.45 eV, so no more than the rest of its depth binds it to the defect.", "O₂ is taken as no richer than at 1000 K and 1 bar, and all else is at 0 K. With the Fermi level less than 1.20 eV below the conduction-band bottom its energy is below zero, so it would form until it had pushed the Fermi level back.", "HSE06 often makes so wide a gap too narrow, by a few tenths of an eV or, in the widest, by over 2 eV, so levels may lie further from one edge or both than is given, and one just inside the true gap may be missed. The edges' error also passes into the formation energies of charged states, and of those with a shallow or localised carrier."]}, "run_times": {"this_property": ["Our DFT code, r²SCAN single point, 2 runs (4 atoms): 4 s (96 k-points) and 6 s (360 k-points) on 4 vCPUs (AMD EPYC).", "Our DFT code, r²SCAN single point with band energies, 3 runs (4 atoms, 96 k-points): from 4 s (bands at 15 k-points) to 7 s (bands at 126 k-points) on 4 vCPUs (AMD EPYC), summing to 15 s.", "Our DFT code, HSE06 single point with band energies (4 atoms, 108 k-points, bands at 2 k-points): 27 s on 16 vCPUs (Intel Xeon).", "Our DFT code, r²SCAN single point with band energies (4 atoms, 192 k-points, bands at 4 k-points): 3 s on 4 vCPUs (AMD EPYC 9R45).", "Our DFT code, r²SCAN DFPT Γ-point phonons, permittivity and Born charges with their ground state (4 atoms, 160 k-points, further k-points of its own for the field's response): 28 s on 4 vCPUs (Intel Xeon 6975P-C).", "pydefect, finite-size charge corrections, 19 runs: 2 to 3 s each on 4 vCPUs (AMD EPYC), summing to 50 s.", "Its runs, timed or not, include those on the perfect crystal, and any on an element, but not those behind its hull of competing phases."]}}